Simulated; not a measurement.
{"formula": "Ag5Cd8", "space_group": "I-43m", "property": "relaxed structure and formation energy", "method": {"name": "r²SCAN", "program": "dft", "known_error": "On alloys and other crystals with few anions or none in our tests, it missed measured formation enthalpies by 0.05 eV per atom and volumes by 1.5% on average. Its competing phases and elements may have used any of our builds. Put on one zero, their energies agreed within 0.13 meV per atom in nine of ten, but about one magnetic run in fifty ended in another state."}, "notes": ["A learned potential took the relaxation's first steps, and DFT finished it. No distortion of lower symmetry was looked for, except any that an order of spins or orbitals brings, so the crystal may be unstable against one.", "The hull is built from a list of measured and predicted phases of these elements, in the same method. Most of those were relaxed by a learned potential and then loosely by DFT, which in a few left the potential's cell as it was.", "In our tests the cohesive energies of 22 transition metals missed by 0.4 eV per atom on average, and a compound carries its elements' errors in proportion.", "The states at the Fermi level are averaged over about 0.1 eV.", "A label such as Ag1 counts that element's sites, in the structure's order.", "The formation energy is relative to fcc Ag and hcp Cd.", "Our list of phases has no other structure of this formula, so none was compared."], "values": {"formation_energy_eV_per_atom": -0.064, "energy_above_hull_meV_per_atom": 0, "cohesive_energy_eV_per_atom": 1.83, "band_gap_eV": 0.0, "states_at_fermi_level_per_eV_per_atom": 0.14, "unenhanced_sommerfeld_coefficient_mJ_per_K2_per_mol_of_atoms": 0.33, "density_g_per_cm3": 9.51, "volume_Å3_per_atom": 19.32, "magnetic_order": "none", "dimensions_of_bonding": 3, "is_polar": false, "nearest_neighbours_Å": {"Ag–Cd": 2.85}, "neighbours": {"Ag1": "9 Cd (3 at 2.88, 3 at 2.95 and 3 at 2.97 Å) and 3 Ag at 3.06 Å [distorted icosahedron]", "Ag2": "10 Cd at 2.85 to 3.19 Å and 3 Ag (1 at 2.87 and 2 at 3.06 Å)", "Cd1": "6 Ag (3 at 2.92 and 3 at 2.97 Å) and 6 Cd (3 at 2.99 and 3 at 3.12 Å) [icosahedron]", "Cd2": "6 Ag at 2.85 to 3.19 Å and 5 Cd (4 at 2.97 and 1 at 2.99 Å)"}, "lowest_mixture_of_other_formulas": [{"formula": "AgCd", "space_group": "P31m", "share_of_atoms": 0.538, "formation_energy_eV_per_atom": -0.068, "structure_is_by_analogy": true}, {"formula": "AgCd3", "space_group": "P6_3/mmc", "share_of_atoms": 0.462, "formation_energy_eV_per_atom": -0.047, "structure_is_by_analogy": true}], "energy_above_that_mixture_meV_per_atom": -6}, "measured": ["Measured: band gap 0 eV (metallic, no gap).", "Measured: formation enthalpy -76.1 kJ/mol (298 K).", "Measured: formation enthalpy -76.1 kJ/mol, or -0.0607 eV/atom (298 K).", "Measured: volume 19.00 Å³/atom (diffraction)."], "structure": {"cell": {"a": 10.016}, "sites": [["Ag", "8c", 0.1727, 0.1727, 0.1727], ["Ag", "12e", 0.3566, 0, 0], ["Cd", "8c", 0.3899, 0.3899, 0.3899], ["Cd", "24g", 0.1859, 0.1859, 0.4661]], "relaxed_in": "r²SCAN", "before_relaxation": {"source": "a calculated one from the Materials Project", "space_group": "I-43m", "cell": {"a": 10.032}, "sites": [["Ag", "8c", 0.1726, 0.1726, 0.1726], ["Ag", "12e", 0.357, 0, 0], ["Cd", "8c", 0.3903, 0.3903, 0.3903], ["Cd", "24g", 0.1864, 0.1864, 0.4651]]}}, "notes_on_the_results": {"notes": ["The AgCd in the mixture lies 3 meV per atom below a measured form, which is in space group Pm-3m (COD 9008796).", "The relaxed crystal is itself among the listed phases, one from the Materials Project, and the Materials Project or the COD lists a sample in its space group.", "No lower state came from starting with parallel spins."]}, "run_times": {"relaxation_and_ground_state": ["r²SCAN single point, 5 runs (26 atoms): from 14 s (4×4×4 k-mesh, light settings) to 2.5 min (4×4×4 k-mesh, spin-polarised, light settings) on 4 vCPUs, summing to 4.4 min.", "r²SCAN relaxation (26 atoms, 5×5×5 k-mesh, 4 steps): 44 s on 4 vCPUs (Intel Xeon 6975P-C).", "r²SCAN single point with band energies (26 atoms, 5×5×5 k-mesh, bands at 29 k-points): 27 s on 16 vCPUs (AMD EPYC).", "Together these used 28 vCPU-minutes."]}}